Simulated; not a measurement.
{"series": "A molecule breaks one of a surface atom's bonds (the etchant: HCl; the proton's relay: none; the surface: Ge(100)-(2×1), with one OH and one H on each dimer, and every OH on the same side of the row; the site: 2; the atom's end groups: (OH); the atom's bonds to the solid: 3; the kind of bond: one to the solid)", "what_changes": "the bond", "about": "These values are gathered from the members' own records, and the series may have further members that aren't given here. A pair of members is compared in the methods that have both. The methods disagree on it if two put it in opposite orders, each by more than any stated margin, and it's otherwise too close to tell if one is within that margin. Signs are counted likewise. A percentage is null where the mean size is within the margin. Agreement between methods doesn't show that they're right.", "quantities": [{"quantity": "the barrier from the lowest earlier minimum on the surface to the saddle, in eV"}, {"quantity": "the largest rise on the whole way from the reactants to the products, any desorption included, in eV"}, {"quantity": "the saddle's energy from the gas, in eV"}, {"quantity": "the adsorption energy, in eV", "methods_and_checks": ["Plane-wave PAW DFT on slabs in VASP 6.6.1, with no zero-point terms. A learned potential proposed the structures, r²SCAN+rVV10 converged them, and any other method is a single point on those. Where 17 saddles from the same search were set against experiments, mostly for small molecules on silicon and metals, r²SCAN+rVV10's energy from the gas was off by 0.38 eV on average (70% of their mean size), and too low in 16. Against seven measured activation energies of eliminations from silanes, halodisilanes and germanes in the gas, r²SCAN+rVV10 with zero-point terms was off by 0.18 eV on average (8%), and missed our mark on the changes between like reactions (0.28 eV off, or about 100% of their mean size). On those molecules ωB97M-V (7%) and CCSD(T) (5%) met our marks. The highest step of one atom's removal didn't predict the measured activation energies of eight whole etches of Si and SiO₂, and missed our mark. Three of those, all by halogens or their atoms, had a stage for which no path to a stable product was found, and the other five were off by 0.8 eV on average (about 80%). These checks, and any counts of repeated searches, are from calculations in our DFT code, another code. The quickest 26 of 28 steps that were searched afresh in both codes had the same sort of outcome, though in one a search found only a part of the path. Their r²SCAN+rVV10 barriers and other energies differed by a mean 0.018 eV (under 2%), and by at most 0.05 eV but for two reaction energies (0.13 and 0.28 eV), whose searches probably found different products. The other 2 weren't compared. RPBE has no dispersion term, so can put a state that dispersion binds, as it does a large adsorbed molecule, far too high. The methods' agreement is therefore also counted without it. A value “on a cluster” is a hybrid's on the slab, corrected to the named method on a cluster that is cut from it, and so isn't independent of that hybrid's."], "agreement": {"margin": 0.03, "all methods but RPBE and ωB97M-V on a cluster": {"on_each_pair's_order": {"agree": 0, "disagree": 0, "too_close_to_tell": 1}}, "all methods": {"on_each_pair's_order": {"agree": 0, "disagree": 0, "too_close_to_tell": 1}}, "HSE06-D3(BJ) against r²SCAN+rVV10": {"on_each_pair's_order": {"agree": 0, "disagree": 0, "too_close_to_tell": 1}, "mean_difference": 0.04, "mean_absolute_difference_as_percent_of_the_mean_size": 5.1}, "rev-vdW-DF2 against r²SCAN+rVV10": {"on_each_pair's_order": {"agree": 0, "disagree": 0, "too_close_to_tell": 1}, "mean_difference": -0.01, "mean_absolute_difference_as_percent_of_the_mean_size": 1.3}, "RPBE against r²SCAN+rVV10": {"on_each_pair's_order": {"agree": 0, "disagree": 0, "too_close_to_tell": 1}, "mean_difference": 0.66, "mean_absolute_difference_as_percent_of_the_mean_size": 83.5}, "ωB97M-V on a cluster against r²SCAN+rVV10": {"on_each_pair's_order": {"agree": 0, "disagree": 0, "too_close_to_tell": 1}, "mean_difference": 0.115, "mean_absolute_difference_as_percent_of_the_mean_size": 14.6}}}, {"quantity": "the reaction energy, in eV", "methods_and_checks": ["Plane-wave PAW DFT on slabs in VASP 6.6.1, with no zero-point terms. A learned potential proposed the structures, r²SCAN+rVV10 converged them, and any other method is a single point on those. Where 17 saddles from the same search were set against experiments, mostly for small molecules on silicon and metals, r²SCAN+rVV10's energy from the gas was off by 0.38 eV on average (70% of their mean size), and too low in 16. Against seven measured activation energies of eliminations from silanes, halodisilanes and germanes in the gas, r²SCAN+rVV10 with zero-point terms was off by 0.18 eV on average (8%), and missed our mark on the changes between like reactions (0.28 eV off, or about 100% of their mean size). On those molecules ωB97M-V (7%) and CCSD(T) (5%) met our marks. The highest step of one atom's removal didn't predict the measured activation energies of eight whole etches of Si and SiO₂, and missed our mark. Three of those, all by halogens or their atoms, had a stage for which no path to a stable product was found, and the other five were off by 0.8 eV on average (about 80%). These checks, and any counts of repeated searches, are from calculations in our DFT code, another code. The quickest 26 of 28 steps that were searched afresh in both codes had the same sort of outcome, though in one a search found only a part of the path. Their r²SCAN+rVV10 barriers and other energies differed by a mean 0.018 eV (under 2%), and by at most 0.05 eV but for two reaction energies (0.13 and 0.28 eV), whose searches probably found different products. The other 2 weren't compared. RPBE has no dispersion term, so can put a state that dispersion binds, as it does a large adsorbed molecule, far too high. The methods' agreement is therefore also counted without it. A value “on a cluster” is a hybrid's on the slab, corrected to the named method on a cluster that is cut from it, and so isn't independent of that hybrid's."], "agreement": {"margin": 0.03, "all methods but RPBE and ωB97M-V on a cluster": {"on_each_pair's_order": {"agree": 1, "disagree": 0}}, "all methods": {"on_each_pair's_order": {"agree": 1, "disagree": 0}}, "HSE06-D3(BJ) against r²SCAN+rVV10": {"on_each_pair's_order": {"agree": 1, "disagree": 0}, "mean_difference": 0.095, "mean_absolute_difference_as_percent_of_the_mean_size": 18.4}, "rev-vdW-DF2 against r²SCAN+rVV10": {"on_each_pair's_order": {"agree": 1, "disagree": 0}, "mean_difference": 0.065, "mean_absolute_difference_as_percent_of_the_mean_size": 12.6}, "RPBE against r²SCAN+rVV10": {"on_each_pair's_order": {"agree": 1, "disagree": 0}, "mean_difference": 0.64, "mean_absolute_difference_as_percent_of_the_mean_size": 124.3}}}]}